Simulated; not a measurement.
{"step": "cyclo[CH(SiH2)CHCHCHCH]* → (Cp)* + SiH2*", "abbreviations": {"Cp": "cyclopentadienyl, C5H5"}, "face": "MnP-type RhSi(011)", "about": "Part of a network of reactions for the thermal atomic layer deposition of RhSi on itself. The slab was cut from the crystal at rev-vdW-DF2's lattice (a = 5.570, b = 3.107, c = 6.393 Å), and is 7.0 Å thick, with its lowest 50% of atoms held and Si outermost. In rev-vdW-DF2 it had the lowest surface energy of 38 endings of 9 low-index faces that aren't polar, each in its smallest cell, at chemical potentials midway between those of the film's equilibria with its two neighbouring solids. In rev-vdW-DF2's tests of this slab with Cl, CO and an adatom, a finer k-mesh than the energies' moved an energy of adsorption by up to 0.02 eV (1.2%), and more held layers by 0.05 eV (3.8%), where the percentages are of those energies' mean size. The film is taken to be this form of the crystal, though it may grow in another, or be amorphous.", "method": "Plane-wave PAW DFT in our DFT code. rev-vdW-DF2 made the structures and vibrations, from starts that learned potentials proposed, and r²SCAN+rVV10, optB88-vdW and RPBE are single points on those structures. optB88-vdW is close kin to rev-vdW-DF2, so their agreement shows little, and RPBE has no dispersion, so it binds large fragments too weakly. A star marks what is adsorbed. Each fragment is alone in its cell on a clean face, where a film that grows is crowded and rough. Energies are electronic, with no zero-point energy unless they say so. The slab is Rh48Si48, with its lowest 48 atoms held, in a cell of 1.58 nm² by 22.5 Å, with a dipole correction. Its k-mesh is 2×2 shifted for structures and 2×2 shifted for energies, which are extrapolated from a Gaussian smearing of 0.2 eV. Each energy had a search for lower electronic states. rev-vdW-DF2's also tested for a magnet, and the other methods have spin only where it found one. Wavenumbers are with the slab held still, so by the reduced mass the stretch of a bond to one of its atoms is too low, by up to about half where that atom is much the lighter. Reactants and products are each at their lowest found, and apart, from runs that aren't among those timed here. Atoms count as bonded within 1.22 times the sum of their covalent radii plus 0.1 Å, and hollows of different stacking aren't told apart.", "search": "The learned potential PET-MAD began 18 scans and 40 guesses with the bonds half made, and refined the lowest, which it also tried at 24 other places. Another learned potential climbed from 32 copies of the lowest tops. DFT tried 4 of the lowest paths, and a lower one may exist. Moves between sites and conformers are taken to be faster than the step. One calculator jumped between all these structures, which is the likely cause of any warning on its trajectory's energy.", "known_errors": ["Against 15 barriers of small molecules on Ru, Rh, Ir and NiAl, derived from measurements (three are those of functionals that match molecular beams, one of them RPBE), the mean absolute error was 0.41 eV (46% of the mean size) in rev-vdW-DF2, 0.50 (55%) in r²SCAN+rVV10, 0.35 (39%) in optB88-vdW and 0.16 (18%) in RPBE. On average rev-vdW-DF2 put the 7 from the gas 0.56 eV (77%) too low, the 5 splittings on the surface 0.29 eV (31%) too low and the 3 recombinations 0.28 eV (22%) too high. In rev-vdW-DF2, 29 differences between them of over 0.2 eV (0.87 on average) were 58% off, and 86% had the right sign. So rev-vdW-DF2 missed our pass mark (0.2 eV and 25%, with differences under 50% off and 85% right in sign). RPBE met it. Trends between faces are barely tested. No measured case had a halogen, a precursor or a large ligand, or was on Mo or a silicide.", "A random 162 steps were searched again on PET-MAD alone, about three times as hard and from another seed. In rev-vdW-DF2 its top was over 0.1 eV lower (about 14% of a typical barrier) in 24, and that much higher in 11. Only 10 of the lower ones were converged saddles that lead to the products, and those were at most 0.5 eV lower.", "As a test of the program alone, VASP made r²SCAN+rVV10 single points on the same structures for 1099 steps of smaller fragments without spin. Its barriers differed from our DFT code's by a mean 0.004 eV (0.6% of their mean size), and by at most 0.03."], "outcome": "The top is a saddle that was converged on DFT's forces, with a negative curvature along its mode. DFT relaxations from its two sides gave the structures before and after it. Those could stop at 0.05 eV/Å, so either may be a shelf and no true minimum.", "top_above_the_reactants_eV": {"rev-vdW-DF2": 0.75, "r²SCAN+rVV10": 0.86, "optB88-vdW": 0.72, "RPBE": 0.66, "range": "0.20 eV, 27% of their mean size (0.14 eV without RPBE)"}, "reaction_energy_eV": {"rev-vdW-DF2": 0.61, "r²SCAN+rVV10": 0.71, "optB88-vdW": 0.53, "RPBE": 0.37, "range": "0.34 eV, 61% of their mean size (0.18 eV without RPBE)", "signs": "agree"}, "rates": {"about": "By transition-state theory, at kT/h over the highest in free energy of the top and the two sides, with no tunnelling, diffusion or count of equivalent paths. Where two fragments meet, a constant is per site, and is to be multiplied by both coverages. The adsorbate's atoms vibrate harmonically on a rigid slab, with imaginary modes and those under 50 cm⁻¹ raised to that, which understates the entropy of what is loosely bound.", "°C": [200, 300, 400], "forward": {"rev-vdW-DF2_zero_point_change_to_the_top_eV": -0.02, "rev-vdW-DF2_prefactor_over_the_top_at_300_°C_per_s": "7.1e+13", "log10_rate_constant_per_s": {"rev-vdW-DF2": [5.9, 7.4, 8.4], "r²SCAN+rVV10": [4.8, 6.4, 7.6], "optB88-vdW": [6.3, 7.7, 8.7], "RPBE": [6.9, 8.2, 9.1], "range": [2.1, 1.8, 1.5], "range_without_RPBE": [1.5, 1.3, 1.1]}}, "backward": {"rev-vdW-DF2_zero_point_change_to_the_top_eV": -0.01, "rev-vdW-DF2_prefactor_over_the_top_at_300_°C_per_s": "8.9e+11", "log10_rate_constant_per_s": {"rev-vdW-DF2": [10.5, 10.7, 10.9], "r²SCAN+rVV10": [10.4, 10.7, 10.9], "optB88-vdW": [10.0, 10.4, 10.6], "RPBE": [8.9, 9.5, 9.8], "range": [1.6, 1.2, 1.1], "range_without_RPBE": [0.5, 0.3, 0.3]}}}, "in_rev-vdW-DF2": {"apart": {"cyclo[CH(SiH2)CHCHCHCH]*": "Si to 2 Rh; C to 1 Si (×2); C to 1 Rh", "(Cp)*": "C to 1 Si", "SiH2*": "Si to 2 Rh"}, "along_the_path": {"before": {"eV_against_the_top_on_the_structures_mesh": -0.76, "parting_Si1–C4_Å": 1.92, "bonded": "Si to 2 Rh; C to 1 Si (×2); C to 1 Rh"}, "top": {"eV_against_the_top_on_the_structures_mesh": 0.0, "parting_Si1–C4_Å": 2.32, "bonded": "Si to 2 Rh; C to 1 Rh; C to 1 Si"}, "after": {"eV_against_the_top_on_the_structures_mesh": -0.24, "parting_Si1–C4_Å": 3.14, "bonded": "Si to 2 Rh; C to 1 Rh; C to 1 Si"}}, "at_the_top": {"bonds_to_the_slab_Å": {"Si1–Rh(s)": [2.33, 2.7], "C10–Rh(s)": [2.41], "C12–Si(s)": [1.98]}, "own_bonds_Å": {"Si1–H2": 1.5, "Si1–H3": 1.5, "Si1–C4": 2.32, "C4–C6": 1.42, "C6–C8": 1.41, "C8–C10": 1.42, "C4–C12": 1.49, "C10–C12": 1.49}, "bader_charge_e": -0.13, "bader_charges_e": {"Si1": 1.79, "C4": -0.24, "C6": -0.04, "C8": -0.06, "C10": -0.1, "C12": -0.52}, "work_function_eV": {"clean": 4.84, "with_it": 4.34}, "d_band_centre_of_the_bonded_atoms_when_clean_eV": -2.06, "largest_move_of_a_slab_atom_Å": 0.2, "wavenumbers_cm-1": "219i 75 94 126 140 196 248 267 309 458 539 612 630 691 763 769 775 818 837 877 882 898 919 967 1042 1054 1064 1215 1244 1330 1382 1407 2065 2083 3018 3074 3086 3107 3127", "structure_Å": "Si1 0.00 0.00 1.41; H2 0.21 1.38 1.96; H3 -1.04 -0.67 2.26; C4 1.74 -0.82 2.71; H5 1.41 -0.08 3.45; C6 1.41 -2.19 2.82; H7 0.49 -2.58 3.26; C8 2.41 -2.98 2.22; H9 2.42 -4.07 2.18; C10 3.46 -2.13 1.78; H11 4.49 -2.45 1.63; C12 3.09 -0.72 2.09; H13 3.83 -0.10 2.60; Rh(s) 0.72 -0.61 -0.72; Rh(s) -1.89 0.41 -0.48; Rh(s) 2.77 -2.58 -0.48; Si(s) 2.99 -0.19 0.19"}}, "run_times": ["a search for a fragment's poses with the learned potential PET-MAD (109 atoms): 684 s on 16 vCPUs (AMD EPYC).", "a search for a step's saddles with the learned potential PET-MAD (109 atoms): 1,285 s on 16 vCPUs (Intel Xeon).", "rev-vdW-DF2 search for a saddle and its ends in our DFT code, with the learned potential PET-MAD choosing the steps, 2 runs (109 atoms): 407 to 889 s each on 16 vCPUs (AMD EPYC).", "rev-vdW-DF2 relaxation of a slab in our DFT code (96 atoms): 34 s on 16 vCPUs (AMD EPYC).", "rev-vdW-DF2 single point on a slab in our DFT code, with a search for lower electronic states, 3 runs (96 to 109 atoms): 20 to 224 s each on 16 vCPUs (AMD EPYC).", "r²SCAN+rVV10 single point on a slab in our DFT code, with a search for lower electronic states, 2 runs (96 to 109 atoms): 98 to 216 s each on 16 vCPUs (AMD EPYC, Intel Xeon).", "optB88-vdW single point on a slab in our DFT code, with a search for lower electronic states, 2 runs (96 to 109 atoms): 34 to 37 s each on 16 vCPUs (AMD EPYC).", "RPBE single point on a slab in our DFT code, with a search for lower electronic states, 2 runs (96 to 109 atoms): 19 to 23 s each on 16 vCPUs (AMD EPYC).", "searches for saddles and their ends with a learned potential, and not DFT (109 atoms): 17 s on one shared H100.", "rev-vdW-DF2 force constants of an adsorbate by finite differences in our DFT code, 3 runs (109 atoms): 516 to 1,708 s each on 16 vCPUs (AMD EPYC, Intel Xeon)."]}